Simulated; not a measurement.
{"formula": "SrZrPt2Ga2", "space_group": "P-3m1", "property": "electric field gradients and quadrupole couplings", "method": {"name": "r²SCAN", "program": "dft", "known_error": "These runs use's own PAW data, which differ from the ground state's."}, "notes": ["The gradients are for atoms at rest. Vzz is the tensor's principal value of largest size. A coupling is the size of eQVzz/h, for the isotope's tabulated quadrupole moment Q (Stone, IAEA, INDC(NDS)-0833, 2021).", "Spin–orbit coupling is left out, which can move the gradients at and beside Pt. In our tests it moved some heavy elements' by next to nothing, and Bi's in Bi₂Se₃ by over half.", "We haven't compared a gradient at Pt with measurement, so the known error doesn't cover it."], "caution": "Some of these results are doubtful; see the notes after them.", "values": {"sites": {"Sr": {"Vzz_1e21_V_per_m2": -6.19, "asymmetry": 0.0, "isotope": "87Sr", "quadrupole_coupling_size_MHz": 45.6, "highest_NQR_line_MHz": 7.61}, "Zr": {"Vzz_1e21_V_per_m2": 3.03, "asymmetry": 0.0, "isotope": "91Zr", "quadrupole_coupling_size_MHz": 12.9, "highest_NQR_line_MHz": 3.87}, "Pt": {"Vzz_1e21_V_per_m2": 33.3, "asymmetry": 0.0, "Vzz_axis": "along c (towards a neighbouring Ga)"}, "Ga": {"Vzz_1e21_V_per_m2": 14.0, "asymmetry": 0.0, "isotope": "69Ga", "quadrupole_coupling_size_MHz": 57.7, "highest_NQR_line_MHz": 28.9}}}, "structure": {"cell": {"a": 4.426, "c": 7.375}, "sites": [["Sr", "1a", 0, 0, 0], ["Zr", "1b", 0, 0, 0.5], ["Pt", "2d", "1/3", "2/3", 0.3143], ["Ga", "2d", "1/3", "2/3", 0.6968]], "relaxed_in": "r²SCAN", "starting_structure": "a calculated one from the Alexandria database"}, "ground_state": {"method": "r²SCAN", "program": "dft", "energy_above_hull_meV_per_atom": 6, "magnetic_order": "none"}, "notes_on_the_results": {"notes": ["By Löwdin's projections in the DFT code, Pt's d orbitals hold 8.96 electrons, and dxy + dx²−y² − (dxz + dyz)/2 − dz² is −0.10, with z along the axis of Vzz. These counts move charge from anions to cations, so they compare only between sites with like neighbours, and to about 0.03 electron. A positive imbalance makes Vzz more positive, but uneven p orbitals, which aren't counted, often outweigh it.", "The gradient at Pt is what is left of large parts that cancel.", "At Sr, Zr and Ga, a coarser mesh of k-points may change the gradient by up to a quarter, or by 0.04 × 10²¹ V/m² where it is small."]}, "run_times": {"this_property": ["r²SCAN single point with electric field gradients (6 atoms, 3,600 k-points): 43 s on 4 vCPUs (Intel Xeon).", "r²SCAN single point with electric field gradients on a coarser k-mesh as a check (6 atoms, 1,944 k-points): 37 s on 4 vCPUs (Intel Xeon).", "r²SCAN single point (6 atoms, 847 k-points): 18 s on 4 vCPUs (AMD EPYC).", "Together these used 6.5 vCPU-minutes."]}}